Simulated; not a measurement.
{"formula": "Au14SbAs", "space_group": "Amm2", "property": "Bader charges", "method": {"name": "r²SCAN, with Bader's analysis of the density", "program": "our DFT code", "known_error": "In our tests on over 100 crystals, our DFT code's and VASP's mean charges of an element differed by 0.01 e in the median, and by about 0.3 e at most, in perchlorates, where our DFT code's match a calculation with all the electrons."}, "notes": ["Sites are numbered by element in the order of the structure's list, and are given only where an element's atoms differ by 0.05 e or more.", "A Bader charge is not an oxidation state: in a salt it's usually smaller, and in an alloy it also counts how the atoms share the space.", "Our own script averages the atoms' charges, and gives any maximum of the density on a bond between two like atoms of a non-metal or metalloid to those atoms.", "Electrons between the atoms, as in an electride, count as an atom's unless the density has a maximum there.", "The values leave out spin–orbit coupling."], "structure": {"cell": {"a": 9.723, "b": 5.882, "c": 10.144}, "sites": [["Au", "2a", 0, 0, -0.0007], ["Au", "2a", 0, 0, 0.5], ["Au", "4c", 0.245, 0, 0.6677], ["Au", "4c", 0.25, 0, 0.1641], ["Au", "4d", 0, 0.2473, 0.2471], ["Au", "4e", 0.5, 0.2447, 0.7562], ["Au", "8f", 0.2431, 0.2497, 0.9148], ["Sb", "2b", 0.5, 0, 0.5013], ["As", "2b", 0.5, 0, 1.0203]], "relaxed_in": "r²SCAN", "starting_structure": "a calculated one from the Alexandria database"}, "values": {"mean_charges_e": {"Au": -0.05, "Sb": 0.64, "As": 0.07}, "charges_of_unlike_sites_e": {"Au1": 0.0, "Au2": 0.0, "Au3": -0.05, "Au4": -0.03, "Au5": 0.0, "Au6": -0.15, "Au7": -0.06}, "mean_basin_volumes_Å3": {"Au": 18.1, "Sb": 18.6, "As": 17.4}}, "ground_state": {"method": "r²SCAN", "program": "our DFT code", "energy_above_hull_meV_per_atom": 99, "magnetic_order": "none"}, "run_times": {"this_property": ["Our DFT code, r²SCAN single point with Bader charges (16 atoms, 864 k-points): 92 s on 16 vCPUs (Intel Xeon)."]}}